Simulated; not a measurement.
{"formula": "AgCuS", "space_group": "Pnma", "property": "second-order optical susceptibility", "method": {"name": "the symmetry of the structure as r²SCAN relaxed it, within 0.03 Å", "program": "dft", "known_error": "It is exact for that structure, but the relaxation can lose a weak distortion, and can't find one that the starting structure's symmetry forbids."}, "notes": ["The remaining notes are on the crystal's structure and ground state.", "A measured crystal that otherwise matches it is reported with a distortion to a lower symmetry, which the calculated one lacks.", "r²SCAN puts Cu's and Ag's filled d levels too high, so such a compound's gap is typically 0.6 to 1.1 eV too narrow, and can close."], "structure": {"cell": {"a": 8.156, "b": 3.98, "c": 6.577}, "sites": [["Ag", "4c", 0.0127, 0.25, 0.1787], ["Cu", "4c", 0.24, 0.25, 0.8015], ["S", "4c", 0.2268, 0.25, 0.4519]], "relaxed_in": "r²SCAN", "starting_structure": "a measured one from the Crystallography Open Database"}, "values": {"powder_d_pm_per_V": 0.0, "largest_d_with_pump_and_harmonic_polarised_alike_pm_per_V": 0.0}, "ground_state": {"method": "r²SCAN", "program": "dft", "energy_above_hull_meV_per_atom": 17, "magnetic_order": "none"}, "notes_on_the_results": {"notes": ["It is zero, since the crystal has an inversion centre.", "The remaining notes are on the crystal's structure and ground state.", "The crystal's relaxation began in space group Pmc2_1 with 12 atoms in the primitive cell, and ended within 0.03 Å of the higher symmetry of space group Pnma."]}}